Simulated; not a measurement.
{"material": "amorphous SiO₂/largely crystalline HfO₂ with an oxide layer of 50% Ba and 50% Mg, at 10.9×10¹⁴ cations/cm²", "family": "thinner and thicker dipole layers between amorphous silica and largely crystalline hafnia", "design": {"dopant": "Ba", "codopant": "Mg", "share": 50, "cations": 12}, "added_cations_1e14_per_cm2": {"Ba": 5.44, "Mg": 5.44}, "method": "Learned potentials made this structure. NEP89 quenched the two films, and PET-MAD relaxed them, and then, with every mass set to 25 u, melted the middle of the stack at 5000 K, held it at 3200 K for 4.5 ps, cooled it to 1400 K in 9 ps and then to 100 K, and relaxed it. r²SCAN at 500 eV (PAW, Γ point, dipole correction) then relaxed it for up to 12 steps, towards 0.12 eV/Å. Atoms tagged 0 stayed where the potentials put them, and those tagged 2 moved as one body. The undoped stacks' and crystalline oxides' values were calculated beforehand in the DFT code, with the same PAW files. A threshold shift is the vacuum step of a blank, which is the same stack with a layer of HfO₂, less this stack's. The blank's layer has as many cations as this one. What HSE06 adds to the blank is taken from a blank with eight. No cell was tested for whether bonds still join the silica to the hafnia.", "check_against_measurements": "At this dose the method failed its check. With La, Al and Y, mean shifts from the blank were 0.37 V off, where predicting no shift gives 0.29, though the three came out in the measured order. From the stack with no layer, which wasn't the check's zero, they were 0.20 V off. The measured values were interpolated or scaled from other doses, and the other elements and quantities are unchecked at this one. No measured shift was compared for Ba. Measured with Mg alone, in other stacks: −0.2 V (Ritzenthaler et al., ICICDT 2015) and −0.5 V (Sato et al., VLSI Symposium 2008), both at unknown doses.", "limits": "There is no silicon channel, gate metal or fixed charge, and the layer was put at the interface by hand. The potentials have no explicit long-range electrostatics. PET-MAD's energies favour large dipoles more than r²SCAN's do, so it probably exaggerates differences between layers. The slab's free faces can set its gap. The melt's height is fixed by an assumed volume for each oxide, which the added thickness mostly repeats.", "note": "This is one small glass. Its step scatters from glass to glass by 0.6 to 1.2 V, depending on the layer, so only the mean of many is a prediction. A state's shares are as the DFT code divides it among the atoms, and another division would give other shares.", "zero_of_the_shifts": "The blank only adds HfO₂ to HfO₂, which should shift nothing, yet its vacuum step lies 0.41 ± 0.05 V from that of the stack with no layer, for an unknown cause. So the zero of these shifts is unsure by about that much, and those from the blank were mostly more negative than the measured ones.", "threshold_shift_of_all_cells_V": {"mean": -1.386, "standard_error": 0.094, "cells": 127, "mean_from_the_stack_with_no_layer": -0.976}, "r2SCAN": {"vacuum_step_hafnia_less_silica_eV": -0.959, "slab_gap_eV": 3.798, "highest_filled_state_shares": {"Si": 0.01, "O": 0.95, "Hf": 0.02, "Mg": 0.01, "Ba": 0.01}, "lowest_empty_state_shares": {"Si": 0.0, "O": 0.39, "Hf": 0.61, "Mg": 0.0, "Ba": 0.0}, "threshold_shift_V": -1.117, "largest_force_left_eV_per_angstrom": 0.235, "dopants": {"Ba": {"effective_coordination_number": 5.69, "oxygen_bond_angstrom": 2.712, "share_of_its_oxygens_on_Si": 0.72, "share_of_its_oxygens_on_Hf": 0.34}, "Mg": {"effective_coordination_number": 4.07, "oxygen_bond_angstrom": 1.979, "share_of_its_oxygens_on_Si": 0.67, "share_of_its_oxygens_on_Hf": 0.38}}, "Si_O_Si_bridges": 39, "oxygens_on_one_Si": 18, "O_O_bonds": 0}, "structure_from_the_learned_potentials": {"cell_angstrom": [10.5, 10.5, 30.0], "elements": "Si Si Si O O Si O Si O O O O O Si O Si O Si O O O Si O O Si O O O O O Si Si Si O Si Si O Si O O O O Si O Si O O O O O Si Si O O O Si Si O O O Si O O Si O O O O O O O O Hf O O O Hf O O O O O O O O O O O Hf Hf O O O O Hf O Hf Hf Hf Hf Hf O O O O Hf O Hf O Hf Hf O O O O Hf O O Hf O Hf Hf Hf O O Hf Hf O Hf Hf O O O O Hf O O O O O O O O O Mg O Mg Ba Mg Mg O Ba O O O Ba O Mg O O Ba O O O Ba Ba Mg O", "tags": "100000100111101010100010000011111100110000011010001111111110111101101000122212212212222111111221112121211212122211211122211221112212212111221221111111111111111111111111", "positions_angstrom": [[7.931, 7.451, 15.534], [4.351, 6.326, 8.814], [2.448, 8.462, 7.965], [2.838, 4.144, 6.125], [7.627, 9.33, 5.267], [5.653, 1.527, 7.714], [4.979, 0.996, 9.066], [7.677, 0.293, 5.962], [6.146, 0.677, 6.395], [10.466, 4.24, 10.67], [1.218, 8.786, 16.531], [4.156, 6.412, 10.404], [5.344, 9.699, 12.801], [7.079, 5.138, 6.067], [9.882, 0.6, 14.134], [1.261, 4.443, 6.375], [2.591, 4.24, 10.087], [0.442, 7.311, 6.316], [5.348, 9.248, 10.204], [1.574, 8.473, 6.582], [0.241, 3.421, 5.574], [9.214, 2.897, 5.89], [8.674, 7.686, 17.115], [8.537, 1.519, 5.231], [8.112, 7.9, 5.897], [5.745, 7.101, 8.656], [7.882, 7.853, 7.518], [10.353, 6.924, 7.766], [0.897, 2.223, 9.933], [1.182, 5.115, 13.708], [9.77, 7.381, 9.229], [9.048, 9.974, 10.432], [1.901, 8.537, 15.092], [0.077, 7.125, 10.647], [7.291, 6.694, 8.507], [4.309, 4.074, 6.803], [7.627, 2.182, 14.171], [9.135, 1.963, 13.742], [3.362, 9.729, 8.313], [4.557, 2.524, 7.116], [8.149, 4.062, 5.506], [8.451, 0.153, 7.379], [8.473, 1.536, 8.248], [9.294, 8.928, 9.237], [4.154, 10.238, 9.681], [7.405, 5.312, 7.659], [1.467, 8.567, 9.283], [3.285, 7.091, 7.879], [7.002, 2.208, 8.318], [9.685, 7.836, 5.463], [6.174, 9.024, 11.607], [0.236, 2.725, 11.355], [8.388, 6.556, 9.67], [6.093, 4.832, 11.467], [9.366, 2.263, 12.088], [1.045, 8.46, 10.866], [1.123, 3.548, 13.987], [8.886, 0.945, 9.732], [10.05, 3.201, 14.417], [4.376, 4.826, 8.238], [5.166, 6.129, 11.703], [8.733, 6.302, 14.755], [2.039, 3.007, 15.19], [1.189, 3.865, 9.518], [0.984, 4.418, 7.994], [3.298, 0.244, 10.923], [7.761, 9.585, 11.386], [9.368, 2.627, 7.488], [2.221, 8.213, 11.894], [7.318, 6.586, 5.333], [1.026, 5.926, 5.737], [5.529, 4.662, 5.878], [1.471, 9.987, 20.608], [3.864, 6.458, 22.947], [6.352, 1.212, 24.706], [3.864, 9.958, 22.948], [6.355, 2.971, 20.693], [6.394, 6.459, 22.749], [1.147, 6.454, 22.77], [5.288, 3.001, 19.033], [6.351, 4.71, 24.703], [3.552, 1.204, 24.767], [7.644, 1.46, 20.415], [8.791, 8.206, 24.769], [1.106, 4.705, 24.726], [6.351, 8.215, 24.699], [9.121, 2.951, 22.954], [0.016, 1.135, 21.113], [6.521, 10.122, 20.605], [4.018, 8.37, 19.103], [5.569, 8.195, 20.896], [0.038, 4.792, 21.159], [4.392, 8.193, 17.256], [6.393, 9.965, 22.745], [2.403, 6.456, 24.35], [0.185, 6.389, 18.982], [1.515, 6.52, 20.625], [9.327, 4.837, 19.442], [10.239, 1.203, 23.249], [9.282, 1.02, 19.334], [7.644, 9.956, 24.334], [5.369, 10.148, 19.032], [1.148, 9.956, 22.768], [5.194, 1.225, 21.103], [5.17, 4.729, 21.102], [2.403, 2.954, 24.349], [7.921, 8.849, 14.754], [10.236, 4.703, 23.252], [7.709, 4.484, 20.612], [7.644, 6.456, 24.336], [2.403, 9.956, 24.35], [9.12, 9.954, 22.952], [0.005, 8.187, 20.946], [2.515, 1.305, 20.646], [6.396, 2.954, 22.746], [1.361, 2.974, 20.572], [4.123, 1.403, 17.028], [2.81, 9.988, 18.968], [7.644, 2.953, 24.335], [3.551, 8.206, 24.766], [4.982, 4.708, 23.23], [3.94, 4.755, 19.075], [6.53, 6.295, 20.681], [1.148, 2.95, 22.767], [3.867, 2.957, 22.95], [9.553, 8.21, 18.979], [3.946, 1.248, 18.999], [2.786, 9.788, 14.495], [4.981, 8.209, 23.228], [4.984, 1.208, 23.229], [2.961, 6.564, 19.096], [1.107, 8.207, 24.726], [8.79, 4.703, 24.767], [2.506, 4.662, 20.664], [10.237, 8.206, 23.252], [8.833, 1.322, 17.507], [10.255, 2.984, 19.262], [0.156, 9.998, 18.975], [1.108, 1.207, 24.726], [8.794, 1.202, 24.768], [8.376, 4.788, 17.724], [9.121, 6.455, 22.957], [3.55, 4.707, 24.764], [6.449, 6.895, 16.004], [4.395, 6.573, 16.148], [8.167, 6.819, 19.659], [3.344, 9.701, 12.591], [0.781, 0.761, 16.374], [2.368, 6.577, 13.19], [3.252, 3.103, 16.649], [5.605, 6.128, 18.944], [5.354, 9.854, 15.521], [4.182, 5.956, 12.939], [4.036, 4.818, 17.044], [2.589, 8.282, 20.88], [8.513, 5.363, 12.297], [10.438, 9.678, 11.339], [7.189, 6.371, 17.764], [2.826, 7.168, 15.085], [1.382, 2.734, 12.546], [4.179, 2.967, 11.305], [8.206, 9.59, 19.662], [0.649, 8.117, 14.1], [2.638, 3.009, 18.688], [0.381, 6.057, 16.092], [7.146, 2.93, 16.504], [9.593, 9.252, 13.798], [6.277, 7.398, 11.822]]}, "structure_after_r2SCAN": {"cell_angstrom": [10.5, 10.5, 30.0], "elements": "Si Si Si O O Si O Si O O O O O Si O Si O Si O O O Si O O Si O O O O O Si Si Si O Si Si O Si O O O O Si O Si O O O O O Si Si O O O Si Si O O O Si O O Si O O O O O O O O Hf O O O Hf O O O O O O O O O O O Hf Hf O O O O Hf O Hf Hf Hf Hf Hf O O O O Hf O Hf O Hf Hf O O O O Hf O O Hf O Hf Hf Hf O O Hf Hf O Hf Hf O O O O Hf O O O O O O O O O Mg O Mg Ba Mg Mg O Ba O O O Ba O Mg O O Ba O O O Ba Ba Mg O", "tags": "100000100111101010100010000011111100110000011010001111111110111101101000122212212212222111111221112121211212122211211122211221112212212111221221111111111111111111111111", "positions_angstrom": [[8.081, 7.742, 14.922], [4.351, 6.326, 8.814], [2.448, 8.462, 7.965], [2.838, 4.144, 6.125], [7.627, 9.33, 5.267], [5.653, 1.527, 7.714], [4.976, 1.005, 9.064], [7.677, 0.293, 5.962], [6.146, 0.677, 6.395], [10.491, 4.157, 10.563], [1.035, 8.938, 16.519], [4.157, 6.433, 10.42], [5.345, 9.769, 12.744], [7.079, 5.138, 6.067], [10.095, 0.791, 14.126], [1.261, 4.443, 6.375], [2.63, 4.268, 10.053], [0.442, 7.311, 6.316], [5.292, 9.248, 10.179], [1.574, 8.473, 6.582], [0.241, 3.421, 5.574], [9.214, 2.897, 5.89], [8.871, 8.136, 16.415], [8.537, 1.519, 5.231], [8.112, 7.9, 5.897], [5.745, 7.101, 8.656], [7.882, 7.853, 7.518], [10.353, 6.924, 7.766], [1.006, 2.179, 9.812], [1.185, 5.288, 13.197], [9.775, 7.393, 9.214], [9.03, 10.007, 10.374], [1.765, 8.666, 15.058], [0.09, 7.145, 10.625], [7.291, 6.694, 8.507], [4.309, 4.074, 6.803], [7.72, 2.22, 13.983], [9.261, 2.061, 13.652], [3.362, 9.729, 8.313], [4.557, 2.524, 7.116], [8.149, 4.062, 5.506], [8.451, 0.153, 7.379], [8.473, 1.536, 8.248], [9.314, 8.943, 9.213], [4.128, 10.255, 9.675], [7.405, 5.312, 7.659], [1.45, 8.601, 9.261], [3.285, 7.091, 7.879], [7.002, 2.208, 8.318], [9.685, 7.836, 5.463], [6.18, 9.079, 11.554], [0.299, 2.642, 11.22], [8.402, 6.565, 9.653], [6.006, 4.87, 11.546], [9.461, 2.149, 11.968], [1.035, 8.49, 10.837], [1.193, 3.769, 13.644], [8.958, 0.986, 9.697], [10.12, 3.44, 14.12], [4.376, 4.826, 8.238], [5.194, 6.249, 11.728], [8.737, 6.41, 14.303], [2.161, 3.467, 14.88], [1.251, 3.841, 9.472], [0.984, 4.418, 7.994], [3.28, 0.305, 10.903], [7.69, 9.716, 11.23], [9.368, 2.627, 7.488], [2.226, 8.326, 11.853], [7.318, 6.586, 5.333], [1.026, 5.926, 5.737], [5.529, 4.662, 5.878], [1.84, 10.589, 19.988], [4.273, 7.098, 22.325], [6.76, 1.851, 24.084], [4.273, 10.597, 22.327], [6.759, 3.584, 20.095], [6.802, 7.098, 22.128], [1.555, 7.094, 22.149], [5.683, 3.612, 18.447], [6.759, 5.349, 24.082], [3.96, 1.844, 24.145], [8.036, 2.066, 19.844], [9.2, 8.846, 24.148], [1.514, 5.344, 24.105], [6.76, 8.854, 24.078], [9.529, 3.591, 22.333], [0.408, 1.795, 20.506], [6.963, 10.708, 19.941], [4.395, 8.923, 18.493], [5.978, 8.844, 20.322], [0.421, 5.418, 20.562], [4.618, 8.759, 16.618], [6.802, 10.605, 22.124], [2.812, 7.095, 23.728], [0.517, 6.93, 18.368], [1.869, 7.148, 19.994], [9.654, 5.465, 18.922], [10.647, 1.842, 22.628], [9.63, 1.659, 18.702], [8.053, 10.596, 23.712], [5.773, 10.724, 18.379], [1.556, 10.596, 22.147], [5.585, 1.833, 20.457], [5.558, 5.359, 20.476], [2.811, 3.593, 23.728], [8.056, 9.045, 14.0], [10.644, 5.342, 22.63], [8.079, 5.134, 20.118], [8.052, 7.095, 23.715], [2.811, 10.595, 23.729], [9.529, 10.594, 22.331], [0.441, 8.823, 20.243], [2.907, 1.906, 20.064], [6.804, 3.594, 22.125], [1.728, 3.581, 19.957], [4.476, 2.003, 16.478], [3.191, 10.598, 18.346], [8.052, 3.592, 23.714], [3.96, 8.845, 24.144], [5.391, 5.347, 22.609], [4.314, 5.376, 18.555], [6.945, 6.956, 20.084], [1.557, 3.589, 22.146], [4.275, 3.596, 22.329], [10.063, 8.812, 18.088], [4.341, 1.834, 18.485], [2.591, 9.943, 14.444], [5.39, 8.849, 22.606], [5.392, 1.847, 22.608], [3.284, 7.148, 18.474], [1.516, 8.846, 24.105], [9.198, 5.342, 24.146], [2.879, 5.283, 20.099], [10.645, 8.845, 22.63], [9.06, 2.012, 16.933], [10.628, 3.635, 18.641], [0.542, 10.707, 18.368], [1.516, 1.847, 24.105], [9.202, 1.842, 24.147], [8.614, 5.324, 17.244], [9.53, 7.094, 22.336], [3.959, 5.346, 24.143], [6.608, 7.336, 15.497], [4.598, 7.048, 15.554], [8.552, 7.449, 19.017], [3.345, 9.797, 12.607], [1.369, 1.146, 16.033], [2.417, 6.754, 13.097], [3.547, 3.692, 16.183], [5.887, 6.885, 18.413], [6.016, 10.418, 15.275], [4.314, 6.361, 13.061], [4.492, 5.316, 16.531], [3.007, 8.892, 20.245], [8.567, 5.308, 12.083], [10.396, 9.694, 11.334], [7.466, 6.954, 17.241], [2.675, 7.312, 15.029], [1.476, 2.73, 12.384], [4.27, 2.936, 11.137], [8.606, 10.194, 18.921], [0.556, 8.229, 14.053], [3.008, 3.608, 18.161], [0.302, 6.007, 15.689], [7.204, 3.617, 16.048], [9.824, 9.542, 13.429], [6.355, 7.461, 11.706]]}, "run_times": ["melt and quench of 2 cells with the learned potential PET-MAD, 64 runs (168 atoms): 2,081 to 5,093 s each on 4 vCPUs (AMD EPYC, Intel Xeon).", "r²SCAN relaxation, 127 runs (168 atoms): 87 to 958 s each on 16 vCPUs (AMD EPYC, Intel Xeon).", "HSE06 single point, 4 runs (168 atoms): 447 to 773 s each on 16 vCPUs (AMD EPYC, Intel Xeon)."]}